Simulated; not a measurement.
{"formula": "NaPtTeO6", "space_group": "P-31c", "property": "plasma frequency and Fermi velocity", "method": {"name": "r²SCAN", "program": "The DFT code and BoltzTraP2 26.3.1", "known_error": "In our tests on 28 metals, its plasma frequencies missed the measured ones by 13% in the median and were mostly too high, most of all in the magnets Fe and FeSn, at 1.7 and 2.6 times the measured."}, "notes": ["BoltzTraP2 interpolated the bands from 657 irreducible k-points. The sums over the Fermi surface are at 300 K, without spin–orbit coupling. The plasma frequency is Drude's, unscreened. All electrons are taken to have one mean free path λ, which isn't calculated. Correlations that make electrons heavier are left out.", "These are the figures of the magnetic order that is given, and can change much with that order.", "The remaining notes are on the crystal's structure and ground state.", "Without a U, r²SCAN can turn an insulating oxide or halide with moments into a metal.", "r²SCAN can give a metal moments that are too large, or that the real one lacks, and can choose the wrong order."], "caution": "The crystal's structure or ground state is in some doubt; see the notes after the results.", "structure": {"cell": {"a": 5.189, "c": 10.108}, "sites": [["Na", "2b", 0, 0, 0], ["Pt", "2c", "1/3", "2/3", 0.25], ["Te", "2d", "2/3", "1/3", 0.25], ["O", "12i", 0.005, 0.3693, 0.6446]], "relaxed_in": "r²SCAN", "starting_structure": "a calculated one from the Alexandria database"}, "values": {"plasma_frequency_eV": 0.92, "rms_fermi_velocity_1e5_m_per_s": 0.97, "resistivity_times_mean_free_path_1e-16_ohm_m2": 59.9, "lowest_plasma_frequency_eV": 0.57, "highest_plasma_frequency_eV": 1.05, "resistivity_times_mean_free_path_along_best_axis_1e-16_ohm_m2": 48.0, "resistivity_times_mean_free_path_along_worst_axis_1e-16_ohm_m2": 120, "spin_polarisation_of_current_percent": -100}, "ground_state": {"method": "r²SCAN", "program": "dft", "energy_above_hull_meV_per_atom": 43, "magnetic_order": "ferromagnetic", "kind_of_order_is_decided_in_this_method": false}, "notes_on_the_results": {"notes": ["The plasma frequency is 1.05 eV in the ab plane and 0.57 along c, with a root mean square of 0.92.", "The resistivity times λ is 48.0 × 10⁻¹⁶ Ω m² in the ab plane and 120 along c, with a harmonic mean of 59.9.", "The mean plasma frequency is 0.01 eV for the majority spin and 0.92 eV for the minority spin, which add in squares. In these sums the two spins have 0.00 and 0.45 states per eV and atom. With one relaxation time, the current's spin polarisation is 100%, in favour of the minority spin.", "The remaining notes are on the crystal's structure and ground state.", "The magnetic order is undecided, since the lowest states are too close to rank with confidence."]}, "run_times": {"this_property": ["r²SCAN single point with band energies, 6 runs (18 atoms, 360 k-points, spin-polarised): from 71 s (bands at 320 k-points) to 3.2 min (bands at 329 k-points) on 16 vCPUs (Intel Xeon), summing to 10 min.", "BoltzTraP2, band interpolation and Boltzmann transport, 3 runs (18 atoms, 10 bands): from 3 s (95 irreducible k-points) to 5 s (657 irreducible k-points) on 4 vCPUs (AMD EPYC), summing to 12 s.", "Together these used 2.8 vCPU-hours."]}}